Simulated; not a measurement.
{"material": "amorphous In₇₂Sn₂₈ oxide", "nominal_atomic_percent": {"In": 27.27, "O": 62.12, "Sn": 10.61}, "how_its_cells_were_made": "The learned potential PET-MAD-S 1.6 cooled 6 melts of about 102 atoms (starting temperature 3400 to 4100 K) at 75 to 250 K/ps, with its pressure corrected to DFT's, to 45% of their starting temperature, and then to 300 K in a few ps. VASP, in r²SCAN+rVV10 without spin, then relaxed each glass's atoms and volume at 0 K. Springs kept the hot anions from pairing. So fast a quench leaves more disorder than a real glass has, and the composition may really crystallise or unmix.", "cell": "Number 4 of 6. One cell's values scatter about the glass's.", "atoms_in_the_cell": {"In": 28, "O": 64, "Sn": 11}, "structure": {"method": "A learned potential's quench, last relaxed in r²SCAN+rVV10 by our DFT code.", "cubic_cell_side_angstrom": 11.016, "positions_angstrom": {"In": [[0.09, 3.05, 8.13], [8.55, 3.74, 5.46], [2.63, 10.35, 10.15], [8.79, 9.11, 3.52], [4.18, 1.51, 3.56], [5.48, 9.12, 5.07], [9.3, 3.02, 0.42], [3.33, 4.8, 2.51], [10.59, 8.73, 9.14], [10.72, 6.27, 5.8], [7.77, 0.07, 9.68], [0.0, 9.35, 5.83], [5.74, 1.73, 6.56], [5.81, 5.54, 5.83], [0.49, 1.42, 4.91], [0.27, 3.98, 3.15], [6.06, 2.87, 1.03], [10.3, 10.58, 1.09], [5.68, 7.31, 2.17], [7.16, 3.32, 8.87], [2.77, 7.08, 4.5], [8.22, 1.51, 3.18], [2.68, 7.23, 7.73], [7.55, 6.8, 10.65], [1.34, 4.72, 10.67], [2.09, 10.15, 2.92], [6.08, 10.35, 1.71], [0.26, 7.27, 2.53]], "O": [[2.15, 3.08, 7.57], [3.34, 1.27, 10.92], [4.71, 10.88, 6.11], [0.75, 7.76, 4.69], [3.26, 4.0, 10.17], [3.88, 9.23, 8.59], [9.65, 10.34, 10.2], [7.35, 10.04, 5.92], [1.31, 8.73, 10.3], [4.06, 6.24, 1.18], [9.87, 4.58, 6.89], [8.41, 10.75, 2.09], [7.58, 1.73, 5.22], [6.79, 3.79, 6.78], [2.31, 8.16, 2.44], [7.58, 1.99, 10.69], [0.51, 5.13, 8.86], [7.88, 3.33, 2.09], [5.02, 2.31, 8.44], [6.16, 1.26, 2.51], [9.23, 8.07, 5.3], [4.21, 10.46, 3.14], [4.26, 5.34, 7.46], [7.65, 5.52, 8.9], [9.38, 3.53, 9.39], [5.63, 6.98, 9.69], [4.16, 2.51, 5.4], [1.26, 8.9, 7.53], [9.88, 2.55, 4.01], [1.61, 5.67, 3.34], [9.9, 5.2, 4.2], [9.8, 7.26, 7.59], [6.58, 8.47, 0.61], [10.03, 4.69, 1.49], [6.98, 5.85, 1.44], [9.87, 10.88, 4.8], [5.92, 10.8, 10.6], [4.39, 3.13, 2.21], [1.98, 1.28, 3.03], [9.18, 7.26, 2.46], [1.04, 6.42, 0.75], [3.97, 5.12, 4.68], [2.93, 6.56, 9.66], [7.58, 1.23, 7.92], [10.38, 1.66, 6.77], [6.42, 7.48, 6.32], [3.95, 9.08, 0.28], [7.26, 5.03, 4.33], [5.95, 4.17, 10.4], [1.42, 10.77, 0.89], [4.76, 7.42, 3.97], [7.26, 9.08, 8.8], [10.58, 1.67, 1.32], [3.49, 8.39, 6.06], [10.89, 9.42, 2.71], [9.56, 7.1, 10.2], [1.81, 5.89, 6.31], [1.38, 3.31, 4.88], [1.68, 3.67, 1.54], [1.08, 2.52, 10.05], [1.68, 10.67, 5.32], [9.58, 9.88, 7.45], [6.69, 9.01, 3.29], [2.42, 0.48, 8.36]], "Sn": [[3.16, 2.26, 9.13], [8.73, 0.47, 6.42], [2.98, 10.2, 6.91], [2.61, 7.58, 0.44], [4.57, 5.33, 9.51], [2.88, 4.07, 6.01], [8.05, 8.43, 6.97], [5.46, 8.96, 9.85], [8.46, 5.36, 2.7], [1.62, 1.76, 0.97], [9.6, 5.59, 8.76]]}}, "density": {"method": "The volume that VASP's r²SCAN+rVV10 gave after the learned potential's quench.", "known_error": "It was 4% from the measured density (root mean square) in 45 oxide glasses and dense films.", "g_per_cm3": 6.89}, "thermal_conductivity": {"method": "Calculated by the harmonic theory of Allen and Feldman, in r²SCAN+rVV10 without spin, by our plane-wave PAW DFT code. That relaxed the cell's atoms again at its volume, to 0.003 eV/Å, and found its force constants by perturbation theory, at 500 eV and Γ. They were interpolated to 4×4×4 wavevectors, with the long-ranged forces of the Born charges. A mode's diffusivity sums its couplings to the others by the heat flux, and we gave that sum's delta function a Gaussian's standard deviation of 1 meV, which is four spacings of the lower half of the modes. The modes have Bose–Einstein statistics, and the structure is frozen at every temperature. Anharmonicity, the long free paths of sound waves, any electrons' heat and a film's interfaces are left out.", "known_error": "It usually reads low, and it failed its check on films. For about 55 bulk oxide glasses at room temperature, it gave a median 0.8 of the measured value, and 0.65 to 1.1 for eight in ten. About a quarter of those were measured as diffusivities, which we multiplied by our own heat capacities. For 19 oxide and nitride films the median was 0.8 too, but that range was 0.5 to 1.6, and it predicted the changes between one laboratory's films no better than assuming none. In–Zn and In–Ga–Zn oxides read 0.45 to 0.75, and no oxide of Hf or Zr could be checked. Other temperatures are nearly unchecked, and the cold values can be much lower still, as Si₃N₄'s was at 100 K.", "cautions": ["Some of these results are doubtful; see the notes after them."], "at_300_k_w_per_m_k": 0.826, "along_x_y_and_z_at_300_k_w_per_m_k": [0.822, 0.883, 0.774], "by_temperature_w_per_m_k": {"100 K": 0.444, "150 K": 0.595, "200 K": 0.702, "250 K": 0.775, "300 K": 0.826, "400 K": 0.887, "500 K": 0.92, "600 K": 0.939}, "notes_on_the_results": {"cautions": ["In this cell, the Bragg reflections are near or over our limit for a glass, so there may be some crystalline order."]}}, "dielectric_response": {"method": "Perturbation theory in r²SCAN+rVV10 by our DFT code, on a shifted 2×2×2 mesh, with the ions' part from the harmonic modes at Γ. One soft mode can dominate that part in a cell.", "known_error": "These weren't themselves checked against measurements. In 356 oxide cells both constants were a median 2% above those of a method in VASP, whose static constant erred by about 25% against measured oxides. That one was 1.6 to 1.8 times too high for five of nine films with much La or Zr, and only 0.4 to 0.6 of the four highest measured constants, those of Nb₂O₅, SrTa₂O₆, LaLuO₃ and a bismuth borate.", "electronic_dielectric_constant": 4.47, "static_dielectric_constant": 14.6, "mean_born_charges_e": {"In": 3.33, "O": -2.15, "Sn": 4.04}}, "notes_on_the_results": {"remarks": ["1 of the 6 melts showed Bragg peaks at first, and ended amorphous only when cooled again, faster."]}, "run_times": ["r²SCAN+rVV10 relaxation, perturbation theory with a field and Allen–Feldman sums in our DFT code (103 atoms): 512 s on 16 vCPUs (AMD EPYC)."]}